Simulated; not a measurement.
{"formula": "YMg2Rh2", "space_group": "P4/mbm", "property": "Bader charges", "method": {"name": "r²SCAN, with Bader's analysis of the density", "program": "our DFT code", "known_error": "In our tests on over 100 crystals, our DFT code's and VASP's mean charges of an element differed by 0.01 e in the median, and by about 0.3 e at most, in perchlorates, where our DFT code's match a calculation with all the electrons."}, "notes": ["A Bader charge is not an oxidation state: in a salt it's usually smaller, and in an alloy it also counts how the atoms share the space.", "Our own script averages the atoms' charges, and gives any maximum of the density on a bond between two like atoms of a non-metal or metalloid to those atoms.", "Electrons between the atoms, as in an electride, count as an atom's unless the density has a maximum there."], "values": {"mean_charges_e": {"Y": 1.36, "Mg": 1.53, "Rh": -2.21}, "mean_basin_volumes_Å3": {"Y": 17.0, "Mg": 5.8, "Rh": 30.5}}, "structure": {"cell": {"a": 7.495, "c": 3.195}, "sites": [["Y", "2a", 0, 0, 0], ["Mg", "4h", 0.1363, 0.6363, 0.5], ["Rh", "4g", 0.3407, 0.8407, 0]], "relaxed_in": "r²SCAN", "starting_structure": "a calculated one from the Alexandria database"}, "ground_state": {"method": "r²SCAN", "program": "our DFT code", "energy_above_hull_meV_per_atom": 78, "magnetic_order": "none"}, "run_times": {"this_property": ["Our DFT code, r²SCAN single point with Bader charges (10 atoms, 500 k-points): 23 s on 4 vCPUs (AMD EPYC)."]}}